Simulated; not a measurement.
{"formula": "Sr6YFe(BO3)6", "space_group": "R-3", "property": "pair of antisites", "of": {"defect": "Sr and Y on each other's sites", "charge": 0}, "method": {"name": "r²SCAN+U (U = 2.5 eV on Fe) supercell, relaxed in a fixed cell", "program": "dft", "known_error": "It wasn't checked against measurement; in our tests larger cells changed it by up to 0.52 eV, and may change it by more where the two atoms aren't neighbours or leave their sites."}, "notes": ["Only the neutral defect was calculated, though in a crystal with a gap a charged one may cost less.", "The remaining notes are on the crystal's structure and ground state.", "In our tests on oxides, the gap in r²SCAN with a U missed measured ones by 0.5 eV on average, and was about as often too wide as too narrow.", "r²SCAN+U can choose the wrong magnetic order, or give one to a crystal that really has none."], "caution": "Some of these results are doubtful; see the notes after them.", "values": {"energy_to_exchange_two_nearby_atoms_eV": 0.86}, "structure": {"cell": {"a": 12.202, "c": 9.182}, "sites": [["Sr", "18f", 0.043, 0.4714, 0.3062], ["Y", "3a", 0, 0, 0], ["Fe", "3b", 0, 0, 0.5], ["B", "18f", 0.0574, 0.1939, 0.2403], ["O", "18f", 0.0055, 0.263, 0.1904], ["O", "18f", 0.0341, 0.872, 0.1496], ["O", "18f", 0.0461, 0.1596, 0.386]], "relaxed_in": "r²SCAN+U (U = 2.5 eV on Fe)", "starting_structure": "a calculated one from the Materials Cloud three-dimensional crystals database, as copied in the data set Massive Atomic Diversity"}, "ground_state": {"method": "r²SCAN+U", "program": "dft", "energy_above_hull_meV_per_atom": 0, "magnetic_order": "ferromagnetic", "kind_of_order_is_decided_in_this_method": false}, "notes_on_the_results": {"notes": ["Two nearby atoms of unlike elements, from among B, Fe, Sr and Y, were exchanged in a ferromagnetic supercell of 128 atoms that repeats every 12.2 Å, and all atoms were relaxed in the fixed cell.", "The cheapest pair that stays exchanged is Sr–Y (4.55 Å), whose exchange takes 0.86 eV.", "The mean distance to the atoms that were nearest to each site goes from 2.66 to 2.48 Å with Y on Sr's site (8 O, which end at 2.32 to 2.89 Å) and from 2.27 to 2.48 Å with Sr on Y's site (6 O). Those atoms are each site's nearest before the swap, and needn't be so afterwards. The distances that shorten by 0.4 Å or more, to under 3.6 Å, are 1 O–O from 3.67 to 3.26 Å and 1 O–O from 4.06 to 3.47 Å.", "The crystal's gap in r²SCAN+U is 2.71 eV, and the swap leaves no level deep in it, and no free electrons or holes.", "With a U, electrons can settle in several states. Those beside the swap weren't fully searched, and no start moved an electron between atoms, so a lower state may have been missed.", "A learned potential (PET-OMat) gave DFT its first guesses, and found no other low minimum by pushing the atoms around this pair, leaving aside any in which it goes back. Also relaxed: Sr–Y (4.03 Å), 0.09 eV higher; Fe–Y (4.59 Å), 0.48 eV higher. B–Sr (2.91 Å) doesn't count, since on relaxing one of the two atoms goes back to its own site. Further pairs were relaxed only with that potential, which puts Fe–Sr (3.38 Å), B–Fe (3.18 Å), B–Y (3.05 Å) and 2 more higher, though it can misrank them.", "The remaining notes are on the crystal's structure and ground state.", "The magnetic order is undecided, since the lowest states are too close to rank with confidence. The spins lie 7.7 Å or more apart and hardly couple, so they would be paramagnetic at all but the lowest temperatures."]}, "run_times": {"this_property": ["The learned potential PET-OMat, relaxations of a supercell with an antisite pair (128 atoms, 9 defect positions): 3.8 min on 16 vCPUs (Intel Xeon).", "r²SCAN+U relaxation in a fixed cell, 6 runs (128 atoms, 4 k-points, spin-polarised): from 52 s (5 steps) to 8.3 min (20 steps) on 16 vCPUs (Intel Xeon), summing to 16 min.", "r²SCAN+U single point, 4 runs (spin-polarised): from 14 s (32 atoms, 4×4×4 k-mesh) to 4.7 min (128 atoms, 16 k-points) on 16 vCPUs (Intel Xeon), summing to 9.3 min.", "r²SCAN+U single point (32 atoms, 16 k-points, spin-polarised): 23 s on 4 vCPUs (Intel Xeon).", "Together these used 7.8 vCPU-hours.", "Its runs, timed or not, include those on the perfect crystal."]}}